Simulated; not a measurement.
{"material": "amorphous Sb₅₀S₅₀", "family": "infrared chalcogenide glasses", "design": {"base": "Sb", "second": "S", "second_percent": 50, "third": null, "third_percent": 0, "fourth": null, "fourth_percent": 0}, "nominal_atomic_percent": {"S": 50.0, "Sb": 50.0}, "method": "One cell of this glass, which learned potentials quenched from the melt and DFT then relaxed. One cell's values scatter about the glass's. The melts were cooled under a load, which was chosen to bring six trial glasses near their measured densities. So fast a quench leaves more disorder than a real glass has, and the composition may really crystallise or unmix. VASP then calculated the cells in r²SCAN+rVV10 at one k-point, without spin. A cell counts as relaxed if no force is over 0.15 eV/Å. A learned potential proposes how the ions follow a strain or a field, and directions in which it slides are pinned. That can leave one cell's modulus a fifth too high. The moduli are Voigt's averages, an upper bound. Neighbours are counted within 0.4 Å of the sum of their covalent radii but not across four-membered rings, and their means are over the atoms. The mean bond length averages each kind of bond's median. The formation energy is from the elements' crystals and molecules, whose runs had their own cutoff and k-meshes, with no correction. The electrons' responses are plain r²SCAN's. The spectrum is of independent electrons on a finer mesh, with the empty bands raised by HSE06's shift. Tauc's line is fitted where α is 100,000 to 400,000 per cm. The index is at 1550 nm, from that spectrum alone. The index leaves out the defects' absorption, below the Tauc gap or under 0.25 eV in r²SCAN. A nearly gapless cell's index can be a fifth from the others'.", "check_against_measurements": {"summary": "Against measurements on chalcogenide films and glasses, this method's mean error, and its root-mean-square error in a change, were: density 3% low and 4% (32 cases, and 1 with no value); Young's modulus 14% low and 20% (32 cases); index 7% high and 11% (18 cases); dielectric constant κ 4% high and 24% (8 cases, and 2 with no value); Tauc gap 22% low and 29% (27 cases). Over amorphous materials of all sorts, they were 1% high and 2% for 50 bond lengths, and 1% high and 13% for 53 coordination numbers. Between like materials the Tauc gap did no better than predicting no change. There were too few cases to judge dielectric constant κ. No formation energy or thermal conductivity was compared.", "properties": {"density": {"bar": "met", "least_change_taken_as_resolved": "10%"}, "Young's modulus": {"bar": "missed, with an error in a change of 20%, against a bar of 13% and 44% for predicting no change", "least_change_taken_as_resolved": "22%"}, "refractive index": {"bar": "missed, with an error in a change of 11%, against a bar of 3.5% and 22% for predicting no change", "least_change_taken_as_resolved": "13%"}, "mean bond length": {"bar": "missed, with an error in a change of 2.7% among films, against a bar of 2% and 22% for predicting no change", "least_change_taken_as_resolved": "4%"}, "mean coordination number": {"bar": "missed, with an error in a change of 13% (15% among films), against a bar of 10% and 69% for predicting no change", "least_change_taken_as_resolved": "17%"}}, "failed": {"Tauc gap, between like materials": "an error in a change of 29%, against a bar of 9% and 24% for predicting no change"}}, "atoms_in_the_cell": {"S": 50, "Sb": 50}, "density_g_per_cm3": 4.512, "youngs_modulus_gpa": 22.168, "mean_coordination": 2.56, "mean_bond_length_angstrom": 2.581, "formation_energy_ev_per_atom": -0.14, "refractive_index": 3.307, "tauc_gap_ev": 1.033, "bulk_modulus_gpa": 16.584, "shear_modulus_gpa": 8.678, "hse06_gap_between_levels_at_gamma_ev": 1.173, "failures": ["It gave no response to a field. The electrons didn't reach self-consistency."], "structure_from_the_learned_potential": {"cubic_cell_side_angstrom": 14.119, "positions_angstrom": {"S": [[0.175, 5.587, 4.435], [9.531, 11.566, 10.502], [11.089, 4.732, 2.226], [4.265, 5.745, 4.155], [11.151, 1.082, 13.783], [2.682, 9.557, 12.39], [13.674, 9.256, 5.452], [10.319, 7.459, 0.403], [4.641, 6.923, 9.766], [7.062, 8.12, 5.658], [10.801, 4.261, 12.321], [7.632, 3.397, 10.595], [12.051, 4.11, 8.9], [4.801, 0.192, 9.308], [10.255, 12.552, 1.955], [13.826, 2.94, 13.621], [6.252, 5.523, 13.207], [12.546, 10.224, 8.686], [2.014, 8.34, 3.374], [13.026, 10.095, 13.44], [8.545, 1.721, 1.793], [13.289, 0.955, 7.462], [2.024, 9.11, 8.463], [3.082, 0.256, 1.278], [2.76, 13.24, 12.011], [2.133, 13.01, 7.189], [1.634, 11.995, 3.597], [7.894, 13.026, 7.899], [10.391, 7.604, 7.365], [6.705, 1.722, 5.245], [5.122, 2.065, 12.78], [6.903, 9.034, 0.256], [2.4, 4.412, 11.73], [2.157, 2.359, 8.554], [8.117, 13.241, 13.282], [8.799, 4.123, 7.323], [1.652, 2.134, 4.856], [12.877, 13.157, 11.208], [11.898, 12.806, 5.222], [5.103, 10.603, 7.613], [9.04, 11.027, 4.96], [9.948, 1.11, 10.384], [5.154, 3.658, 7.818], [11.776, 7.317, 10.6], [6.012, 11.321, 11.22], [2.235, 5.761, 7.192], [8.221, 7.963, 11.308], [7.68, 6.32, 2.698], [11.713, 3.146, 5.302], [13.484, 0.562, 2.41]], "Sb": [[1.0, 0.254, 8.962], [8.041, 13.876, 4.689], [5.97, 7.846, 12.366], [0.038, 4.967, 12.307], [10.446, 7.374, 4.882], [10.276, 5.363, 10.138], [11.113, 13.277, 9.502], [6.502, 4.586, 4.17], [4.1, 7.141, 6.154], [10.435, 0.603, 3.133], [3.131, 6.483, 0.005], [2.178, 6.8, 9.374], [9.072, 5.373, 0.865], [3.024, 4.048, 1.449], [7.232, 2.447, 8.307], [7.058, 9.17, 7.934], [12.079, 2.212, 11.74], [0.295, 6.625, 0.578], [4.019, 0.493, 6.949], [9.288, 11.042, 7.706], [0.211, 13.908, 4.647], [5.747, 3.102, 1.816], [6.031, 5.947, 7.954], [0.18, 4.266, 2.355], [4.153, 8.18, 2.18], [11.717, 12.583, 13.359], [13.099, 7.585, 3.693], [9.888, 4.568, 4.378], [0.137, 13.451, 0.415], [11.278, 11.092, 3.7], [10.723, 2.543, 7.488], [5.887, 12.438, 6.168], [5.378, 4.039, 11.352], [0.323, 8.739, 12.001], [1.916, 10.02, 5.164], [0.582, 10.618, 9.789], [6.63, 13.128, 2.292], [4.709, 0.882, 3.294], [12.64, 7.786, 8.328], [0.537, 3.086, 6.759], [3.964, 12.093, 10.092], [4.338, 12.955, 13.861], [3.007, 10.405, 0.534], [8.699, 1.469, 13.437], [5.175, 11.05, 3.697], [9.098, 9.173, 13.273], [0.257, 10.804, 1.512], [7.598, 9.47, 3.649], [2.623, 2.357, 13.229], [7.604, 13.215, 10.795]]}}, "structure_relaxed_by_dft": {"cubic_cell_side_angstrom": 14.145, "positions_angstrom": {"S": [[0.09, 5.565, 4.499], [9.592, 11.59, 10.606], [11.109, 4.546, 2.211], [4.283, 5.627, 4.239], [11.106, 1.141, 13.828], [2.704, 9.512, 12.347], [13.738, 9.26, 5.5], [10.373, 7.515, 0.599], [4.741, 7.073, 9.754], [7.207, 8.141, 5.609], [10.803, 4.341, 12.349], [7.585, 3.544, 10.625], [12.016, 4.109, 8.919], [4.768, 0.0, 9.173], [10.157, 12.755, 1.993], [13.738, 2.974, 13.694], [6.268, 5.589, 13.317], [12.638, 10.249, 8.667], [2.03, 8.216, 3.422], [13.192, 10.237, 13.226], [8.384, 1.849, 1.671], [13.344, 0.997, 7.563], [2.103, 9.186, 8.487], [3.201, 0.199, 1.185], [2.937, 13.159, 12.032], [2.009, 12.809, 7.278], [1.588, 11.874, 3.497], [8.097, 13.112, 8.027], [10.466, 7.608, 7.319], [6.441, 1.756, 5.361], [5.023, 2.101, 12.621], [6.908, 9.071, 0.342], [2.279, 4.33, 11.697], [2.254, 2.31, 8.442], [8.083, 13.314, 13.33], [8.743, 4.027, 7.327], [1.348, 2.24, 4.772], [12.836, 13.363, 11.278], [11.819, 13.273, 5.186], [5.172, 10.452, 7.671], [9.067, 11.196, 5.008], [9.875, 1.196, 10.447], [5.099, 3.762, 7.947], [11.805, 7.378, 10.591], [6.092, 11.2, 11.217], [2.326, 5.843, 7.187], [8.35, 7.953, 11.486], [7.761, 6.264, 2.742], [11.717, 3.118, 5.363], [13.796, 0.598, 2.303]], "Sb": [[1.086, 0.272, 9.001], [8.175, 0.038, 4.917], [6.047, 7.91, 12.43], [14.109, 4.972, 12.34], [10.504, 7.455, 4.845], [10.286, 5.426, 10.14], [11.053, 13.381, 9.563], [6.511, 4.492, 4.199], [4.21, 7.166, 6.147], [10.306, 0.923, 3.051], [3.053, 6.368, 0.023], [2.257, 6.887, 9.359], [9.112, 5.391, 0.858], [2.921, 3.95, 1.491], [7.134, 2.456, 8.42], [7.248, 9.155, 7.891], [12.081, 2.261, 11.744], [0.24, 6.641, 0.585], [4.021, 0.099, 6.782], [9.422, 11.142, 7.734], [0.271, 13.947, 4.576], [5.677, 3.083, 1.812], [6.124, 5.981, 7.999], [0.045, 4.256, 2.406], [4.106, 8.084, 2.111], [11.617, 12.789, 13.425], [13.18, 7.631, 3.704], [9.955, 4.605, 4.395], [0.143, 13.302, 0.383], [11.292, 11.436, 3.751], [10.687, 2.496, 7.536], [5.975, 12.175, 6.098], [5.334, 4.203, 11.401], [0.354, 8.591, 12.02], [1.958, 10.026, 5.119], [0.59, 10.552, 9.888], [6.765, 13.279, 2.481], [4.653, 0.874, 3.338], [12.713, 7.806, 8.314], [0.469, 3.105, 6.852], [4.013, 11.949, 10.095], [4.461, 12.815, 13.906], [2.95, 10.303, 0.492], [8.645, 1.515, 13.338], [5.278, 11.037, 3.559], [9.158, 9.214, 13.454], [0.18, 10.58, 1.397], [7.761, 9.537, 3.62], [2.567, 2.292, 13.218], [7.592, 13.154, 10.787]]}}, "run_times": ["melt and quench on a learned NEP in LAMMPS, and an anneal on PET-MAD-S 1.6, 6 runs (100 atoms): 814 to 1,102 s each on 4 vCPUs (AMD EPYC, Intel Xeon).", "r²SCAN+rVV10 relaxation in VASP, 6 runs (100 atoms): 351 to 1,582 s each on 16 vCPUs (AMD EPYC, Intel Xeon).", "r²SCAN response to a field in VASP, 2 runs (100 atoms): 2,236 to 2,922 s each on 16 vCPUs (AMD EPYC, Intel Xeon).", "r²SCAN+rVV10 force constants in VASP (100 atoms): 674 s on 16 vCPUs (AMD EPYC).", "r²SCAN+rVV10 elastic constants in VASP, 6 runs (100 atoms): 563 to 1,477 s each on 16 vCPUs (AMD EPYC, Intel Xeon).", "HSE06 levels in VASP, 4 runs (100 atoms): 160 to 279 s each on 16 vCPUs (AMD EPYC, Intel Xeon).", "r²SCAN optical spectrum in VASP, 4 runs (100 atoms): 422 to 611 s each on 16 vCPUs (AMD EPYC, Intel Xeon).", "r²SCAN response to a field in VASP, with no result, 2 runs: 4,004 to 4,730 s each on 16 vCPUs (AMD EPYC)."]}